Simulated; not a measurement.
{"formula": "Sr6YRh(BO3)6", "space_group": "R-3", "property": "vacancy", "of": {"defect": "Sr vacancy", "charge": 0}, "method": {"name": "r²SCAN supercell, relaxed in a fixed cell", "program": "dft", "known_error": "In 25 pure metals the vacancy's energy was 0.3 eV from the measured one on average and up to 1.1 eV off, and five vacancies other than O's in compounds with a gap were 0.2 to 1.1 eV too low; no alloy or metallic compound was checked, and of magnetic compounds only two oxides, whose O vacancies were 0.3 and 0.9 eV too high."}, "notes": ["It is in a supercell of 128 atoms that repeats every 12.2 Å.", "In the compound the chemical potential of Sr is at most its element's, and wherever it is lower, the vacancy costs less by as much.", "Only the neutral defect was calculated, though in a crystal with a gap a charged one may cost less.", "The remaining notes are on the crystal's structure and ground state.", "In our tests on compounds of Rh, Ir, Pd, Pt or Au with oxygen or a halogen, the gap in r²SCAN was typically 30 to 50% narrower than HSE06's, which may itself be too wide."], "caution": "Some of these results are doubtful; see the notes after them.", "values": {"formation_energy_with_its_atom_put_in_its_element_eV": 8.63, "the_same_with_no_atom_moved_eV": 10.03, "element_as": "fcc Sr (space group Fm-3m, ferromagnetic in r²SCAN, unlike the real metal; the moments lower that metal by about 8 meV per Sr atom)", "change_of_net_moment_muB": null}, "structure": {"cell": {"a": 12.231, "c": 9.116}, "sites": [["Sr", "18f", 0.0427, 0.4708, 0.3034], ["Y", "3a", 0, 0, 0], ["Rh", "3b", 0, 0, 0.5], ["B", "18f", 0.0562, 0.1928, 0.2408], ["O", "18f", 0.0071, 0.2631, 0.1873], ["O", "18f", 0.0322, 0.8726, 0.1534], ["O", "18f", 0.0419, 0.1631, 0.3895]], "relaxed_in": "r²SCAN", "starting_structure": "a calculated one from the Materials Cloud three-dimensional crystals database, as copied in the data set Massive Atomic Diversity"}, "ground_state": {"method": "r²SCAN", "program": "dft", "energy_above_hull_meV_per_atom": 0, "magnetic_order": "none"}, "notes_on_the_results": {"notes": ["Relaxing moves the nearest atoms: 9 O by 0.04 to 0.29 Å outwards; 3 B by 0.01 Å inwards on average.", "It has no moment. A state with 2.0 μB lies 0.31 eV lower in this cell. It was set aside, since it lies higher once each has its estimated correction for band filling. That estimate is rough for such a vacancy, so its moment is unsure. The crystal's gap in r²SCAN is 2.80 eV, and the vacancy leaves 2.0 holes in the valence band or near it. Further empty levels lie down to about 0.1 eV under the conduction band. Electrons or holes crowd the band of so small a cell, and an estimate of that, 0.45 eV, has been taken off the energy. Even so, the vacancy's energy can lie 0.5 eV from a lone one's.", "Many real oxides, nitrides and halides trap a hole on one or two anions beside a cation's vacancy, and a functional without exact exchange tends to spread it. So such a vacancy's empty levels may lie much deeper in the gap, and nothing here shows that it is a shallow acceptor.", "A learned potential (PET-OMat) gave DFT its first guess, and found no other low minimum by pushing the atoms around this vacancy. From the undistorted crystal, DFT reached the same energy. Four further starting structures for DFT had a new bond between two of the vacancy's anions. Those gave no clearly lower form. Also relaxed: the same site from a starting structure with bonded anions, 2.90 eV higher (its largest move is O's 0.73 Å and its shortest new contact is B–O at 1.48 Å)."]}, "run_times": {"this_property": ["The learned potential PET-OMat, relaxations of a supercell with a vacancy (127 atoms, 1 defect position): 89 s on 16 vCPUs (Intel Xeon).", "r²SCAN relaxation in a fixed cell, 12 runs (4 k-points): from 33 s (127 atoms, 7 steps) to 3.2 min (127 atoms, spin-polarised, 7 steps) on 16 vCPUs, summing to 19 min.", "r²SCAN single point, 14 runs (127 atoms): from 29 s to 2.3 min (both of those: 4 k-points, spin-polarised) on 16 vCPUs, summing to 20 min.", "r²SCAN single point, 2 runs (32 atoms): 7 s (16 k-points) and 12 s (4×4×4 k-mesh) on 4 vCPUs (AMD EPYC).", "Together these used 11 vCPU-hours.", "Its runs, timed or not, include those on the perfect crystal, but not any shared ones behind its element's energy."]}}